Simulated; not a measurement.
{"formula": "SiC", "crystal": "4H-SiC", "space_group": "P6_3mc", "property": "how much a point defect lowers the lattice thermal conductivity", "of": {"defect": "Zn on Si's site", "site": "2b (0.3333, 0.6667, 0.25)", "charge": 0, "unpaired_electrons": 2, "guest's_distance_from_that_site_in_r²SCAN_Å": 0.07, "masses_amu": {"Zn": 65.4, "Si": 28.1}, "1e20_per_cm3_as_percent_of_the_atoms": 0.1}, "series": ["Defects on Si's site in 4H-SiC, at a charge of 0, as scatterers of heat", "Zn on Si's site in 4H-SiC, at each charge, as a scatterer of heat", "Zn on Si's site in different crystals, at a charge of 0, as a scatterer of heat"], "method": {"programs": "VASP 6.6.1 for the forces, phono3py 4.13 for three-phonon scattering and the Boltzmann equation, FourPhonon 1.3 for four-phonon scattering, and our own scripts for the sum over the three lowest branches, isotope scattering (by Tamura's formula), relaxations, force constants and T-matrix", "steps": ["The defect's spin and starting structure were taken from a separate search of ours in VASP, among several structures.", "It was relaxed in r²SCAN in supercells of 72 and 256 sites, and from r²SCAN's structure in HSE06 and in PBEsol in 72, each at that method's own lattice constants, with its spin held. Since one k-point can distort a defect in the small supercell, r²SCAN relaxed it there with 3 symmetric ones, and the force that one alone then leaves was taken out of the other two methods' relaxations. Its distances and stretching constants are given for the large supercell in r²SCAN, and for the small one in the other two. ", "In each of those, force constants were calculated for the guest and its first neighbours, and for any far-moved or spin-bearing atoms and their neighbours, by moves of ±0.02 Å, with symmetry used for equivalent atoms. In r²SCAN's small supercell that was done for the nearest 17 atoms, out to about the second neighbours, and every method takes the outer ones' part from there. HSE06 and PBEsol take the change from the small supercell to the large one from r²SCAN. Further out, to about 8 Å, the change in the force constants comes from the defect's strain and the pure crystal's third-order constants.", "Each phonon's rate of scattering is the T-matrix's, which holds to all orders for one defect in an endless crystal (after Mingo and others, 2010). It's averaged over the defect's orientations, multiplied by the concentration, and added to the phonon's other rates. A rate that is given for a frequency is a weighted mean over the phonons within about 12% of it, each scaled to it as the fourth power (or within about 20% and as the square, for the pure crystal's). So near a sharp resonance it can be far from the rate at that very frequency. Mass and bonds interfere, so their separate parts don't add up to the whole. A resonance here is a frequency at which one scattering channel's phase shift rises through an odd multiple of π/2, where that channel scatters as strongly as it can. It may be sharp or very broad, and is counted only if the shift goes on by at least 0.1π before it falls back. The shifts are found with the crystal's spectrum smoothed over about 0.2% of its highest frequency, so a resonance that needs a sharper feature of that spectrum, such as a flat band's edge, isn't counted. In 200 tests on coarser grids of frequencies and wavevectors, 96% gave the same result within 3%. In the others the lowest resonance moved by up to 60%, or was found on only one grid.", "The pure crystal was relaxed in each method, at 0 K and with no thermal expansion. HSE06's was relaxed in r²SCAN with the hybrid's change in the forces and stress added, as found in a supercell of 72 atoms.", "Its harmonic force constants come from moving each atom by ±0.02 Å, in r²SCAN in a supercell of 256 atoms. HSE06's and PBEsol's are those, plus the method's own difference from r²SCAN in 72 atoms. Each supercell has one k-point, away from Γ, and a cutoff of 420 eV. The dipoles' long-range part has VASP's Born charges in PBEsol, and the electronic permittivity in r²SCAN from our DFT code. It's multiplied by 1.02 in HSE06 and 0.92 in PBEsol, as fitted to their distant force constants.", "Its third- and fourth-order constants were fitted to the forces in small, randomly shaken supercells, in r²SCAN and in PBEsol. HSE06 has no fit of its own. It takes r²SCAN's, with the third order multiplied by 1.03, the ratio of the two methods' cubic forces in one shaken supercell.", "The conductivity is the lattice's alone, with three-phonon, four-phonon and natural isotope scattering, and is a mean over directions unless one is named. Relaxation times were summed over a mesh of 3,703 wavevectors, except in the three lowest branches, which our own script summed over 6,000 distinct ones that crowd towards Γ. There the three- and four-phonon rates are interpolated, with the three-phonon ones near Γ calculated on meshes two and four times as fine. For longer waves than were calculated, both are taken to fall as the square of the frequency. What the full solution of the Boltzmann equation adds to the relaxation times' result was taken from a mesh of 1,125 wavevectors, and the tunnelling between branches was added."], "known_error": "This method missed our pass mark against measurements at 300 K. For 11 impurities that give few free carriers, r²SCAN's added thermal resistivity is typically off by a factor of 1.6, either way, where the mark was 1.5. The worst three are off by 2.5 to 3, and the conductivity itself typically by 22%. Of 21 pairs of their samples that differ clearly, 15 are in the right order. A twelfth impurity gave no result. The change in the force constants is cut off beyond the nearest atoms, in every method alike. Against r²SCAN's own forces for a frozen sound wave, on ten dopants, that put the bonds' part of the scattering off by about 10% in the middle of the acoustic band, and by a typical factor of 1.5 (2.7 at worst) at the lowest frequencies tested, either way. Against published calculations of 12 defects, r²SCAN's added resistivity is within 40% for nine. For three shallow dopants it's about two to four times smaller than theirs, which we haven't explained."}, "results": {"r²SCAN": {"mean_conductivity_at_300_K_W_per_m_K": {"pure": 412, "1e17 per cm³": 409, "1e18 per cm³": 389, "1e19 per cm³": 308, "1e20 per cm³": 161, "1e21 per cm³": 58.3}, "defects_per_cm3_that_lower_it_by": {"a tenth": 2.1e+18, "half": 5e+19}, "with_1e20_defects_per_cm3": {"fall_at_300_K_percent": 61, "added_thermal_resistivity_at_300_K_m_K_per_kW": 3.8, "conductivity_at_300_K_with_part_of_the_scattering_W_per_m_K": {"the change of mass alone": 235, "the change of the bonds alone": 208}, "other_conductivities_W_per_m_K": {"across c, at 300 K": {"pure": 438, "with_defects": 164}, "along c, at 300 K": {"pure": 361, "with_defects": 157}, "at 200 K": {"pure": 898, "with_defects": 266}, "at 400 K": {"pure": 260, "with_defects": 120}, "at 600 K": {"pure": 150, "with_defects": 83.5}, "with boundaries that limit free paths to 20 nm, at 300 K": {"pure": 32.1, "with_defects": 23.7}, "with boundaries that limit free paths to 100 nm, at 300 K": {"pure": 93.8, "with_defects": 47.4}, "with boundaries that limit free paths to 1000 nm, at 300 K": {"pure": 233, "with_defects": 79.6}}, "below_which_half_of_the_heat_is_carried_by_relaxation_times_at_300_K": {"frequency_THz": {"pure": 5.1}, "free_path_nm": {"pure": 700}}, "mean_scattering_rates_of_phonons_at_300_K_per_ns": {"2 THz": {"by_the_defects": 0.57, "by_their_mass_alone": 0.14, "by_their_bonds_alone": 0.35, "in_the_pure_crystal": 1.9}, "3 THz": {"by_the_defects": 4.3, "by_their_mass_alone": 0.85, "by_their_bonds_alone": 1.8, "in_the_pure_crystal": 6.6}, "4 THz": {"by_the_defects": 42, "by_their_mass_alone": 3.6, "by_their_bonds_alone": 6.0, "in_the_pure_crystal": 6.6}, "6 THz": {"by_the_defects": 150, "by_their_mass_alone": 56, "by_their_bonds_alone": 48, "in_the_pure_crystal": 22}, "8 THz": {"by_the_defects": 92, "by_their_mass_alone": 130, "by_their_bonds_alone": 160, "in_the_pure_crystal": 30}, "12 THz": {"by_the_defects": 130, "by_their_mass_alone": 53, "by_their_bonds_alone": 130, "in_the_pure_crystal": 100}}}, "lowest_resonance": {"frequency_THz": 4.8}, "the_guest's_neighbours": [{"to": "1 C", "distance_Å": 1.98, "stretching_constant_eV_per_Å2": 6.5}, {"to": "1 C", "distance_Å": 1.99, "stretching_constant_eV_per_Å2": 5.6}, {"to": "1 C", "distance_Å": 2.09, "stretching_constant_eV_per_Å2": 3.0}, {"to": "1 C", "distance_Å": 2.11, "stretching_constant_eV_per_Å2": 2.2}], "Si's_neighbours_in_the_pure_crystal": [{"to": "4 C", "distance_Å": 1.89, "stretching_constant_eV_per_Å2": 10.0}], "principal_stiffnesses_against_moving_that_atom_alone_eV_per_Å2": {"Zn": [8.1, 9.4, 12.7], "Si in the pure crystal": [25.7, 26.5, 26.5]}}, "HSE06": {"mean_conductivity_at_300_K_W_per_m_K": {"pure": 454, "1e17 per cm³": 449, "1e18 per cm³": 419, "1e19 per cm³": 318, "1e20 per cm³": 158, "1e21 per cm³": 54.9}, "defects_per_cm3_that_lower_it_by": {"a tenth": 1.4e+18, "half": 3.7e+19}, "with_1e20_defects_per_cm3": {"fall_at_300_K_percent": 65, "added_thermal_resistivity_at_300_K_m_K_per_kW": 4.1, "conductivity_at_300_K_with_part_of_the_scattering_W_per_m_K": {"the change of mass alone": 251, "the change of the bonds alone": 195}, "other_conductivities_W_per_m_K": {"across c, at 300 K": {"pure": 482, "with_defects": 161}, "along c, at 300 K": {"pure": 396, "with_defects": 153}, "at 200 K": {"pure": 973, "with_defects": 252}, "at 400 K": {"pure": 287, "with_defects": 120}, "at 600 K": {"pure": 165, "with_defects": 84.8}, "with boundaries that limit free paths to 20 nm, at 300 K": {"pure": 33.0, "with_defects": 23.9}, "with boundaries that limit free paths to 100 nm, at 300 K": {"pure": 98.2, "with_defects": 47.3}, "with boundaries that limit free paths to 1000 nm, at 300 K": {"pure": 251, "with_defects": 77.2}}, "below_which_half_of_the_heat_is_carried_by_relaxation_times_at_300_K": {"frequency_THz": {"pure": 5.1}, "free_path_nm": {"pure": 820}}, "mean_scattering_rates_of_phonons_at_300_K_per_ns": {"2 THz": {"by_the_defects": 0.77, "by_their_mass_alone": 0.14, "by_their_bonds_alone": 0.48, "in_the_pure_crystal": 1.8}, "3 THz": {"by_the_defects": 6.8, "by_their_mass_alone": 0.85, "by_their_bonds_alone": 2.7, "in_the_pure_crystal": 6.0}, "4 THz": {"by_the_defects": 110, "by_their_mass_alone": 3.6, "by_their_bonds_alone": 10, "in_the_pure_crystal": 5.9}, "6 THz": {"by_the_defects": 120, "by_their_mass_alone": 56, "by_their_bonds_alone": 120, "in_the_pure_crystal": 20}, "8 THz": {"by_the_defects": 100, "by_their_mass_alone": 120, "by_their_bonds_alone": 140, "in_the_pure_crystal": 30}, "12 THz": {"by_the_defects": 140, "by_their_mass_alone": 53, "by_their_bonds_alone": 130, "in_the_pure_crystal": 91}}}, "lowest_resonance": {"frequency_THz": 4.5}, "the_guest's_neighbours": [{"to": "2 C", "distance_Å": 2.01, "stretching_constant_eV_per_Å2": 4.8}, {"to": "1 C", "distance_Å": 2.05, "stretching_constant_eV_per_Å2": 4.8}, {"to": "1 C", "distance_Å": 2.11, "stretching_constant_eV_per_Å2": 2.0}], "Si's_neighbours_in_the_pure_crystal": [{"to": "4 C", "distance_Å": 1.88, "stretching_constant_eV_per_Å2": 10.5}], "principal_stiffnesses_against_moving_that_atom_alone_eV_per_Å2": {"Zn": [7.5, 11.6, 13.9], "Si in the pure crystal": [26.4, 27.1, 27.1]}}, "PBEsol": {"mean_conductivity_at_300_K_W_per_m_K": {"pure": 415, "1e17 per cm³": 411, "1e18 per cm³": 387, "1e19 per cm³": 300, "1e20 per cm³": 158, "1e21 per cm³": 58.0}, "defects_per_cm3_that_lower_it_by": {"a tenth": 1.7e+18, "half": 4.5e+19}, "with_1e20_defects_per_cm3": {"fall_at_300_K_percent": 62, "added_thermal_resistivity_at_300_K_m_K_per_kW": 3.9, "conductivity_at_300_K_with_part_of_the_scattering_W_per_m_K": {"the change of mass alone": 231, "the change of the bonds alone": 215}, "other_conductivities_W_per_m_K": {"across c, at 300 K": {"pure": 440, "with_defects": 159}, "along c, at 300 K": {"pure": 363, "with_defects": 155}, "at 200 K": {"pure": 888, "with_defects": 258}, "at 400 K": {"pure": 262, "with_defects": 117}, "at 600 K": {"pure": 151, "with_defects": 81.4}, "with boundaries that limit free paths to 20 nm, at 300 K": {"pure": 31.6, "with_defects": 23.1}, "with boundaries that limit free paths to 100 nm, at 300 K": {"pure": 92.0, "with_defects": 46.2}, "with boundaries that limit free paths to 1000 nm, at 300 K": {"pure": 230, "with_defects": 78.2}}, "below_which_half_of_the_heat_is_carried_by_relaxation_times_at_300_K": {"frequency_THz": {"pure": 4.9}, "free_path_nm": {"pure": 850}}, "mean_scattering_rates_of_phonons_at_300_K_per_ns": {"2 THz": {"by_the_defects": 0.63, "by_their_mass_alone": 0.16, "by_their_bonds_alone": 0.37, "in_the_pure_crystal": 2.2}, "3 THz": {"by_the_defects": 4.9, "by_their_mass_alone": 1.0, "by_their_bonds_alone": 1.9, "in_the_pure_crystal": 6.0}, "4 THz": {"by_the_defects": 61, "by_their_mass_alone": 4.5, "by_their_bonds_alone": 6.0, "in_the_pure_crystal": 5.8}, "6 THz": {"by_the_defects": 130, "by_their_mass_alone": 78, "by_their_bonds_alone": 62, "in_the_pure_crystal": 23}, "8 THz": {"by_the_defects": 97, "by_their_mass_alone": 94, "by_their_bonds_alone": 130, "in_the_pure_crystal": 35}, "12 THz": {"by_the_defects": 140, "by_their_mass_alone": 48, "by_their_bonds_alone": 120, "in_the_pure_crystal": 100}}}, "lowest_resonance": {"frequency_THz": 4.6}, "the_guest's_neighbours": [{"to": "1 C", "distance_Å": 2.01, "stretching_constant_eV_per_Å2": 5.9}, {"to": "1 C", "distance_Å": 2.02, "stretching_constant_eV_per_Å2": 4.3}, {"to": "1 C", "distance_Å": 2.04, "stretching_constant_eV_per_Å2": 4.2}, {"to": "1 C", "distance_Å": 2.05, "stretching_constant_eV_per_Å2": 2.8}], "Si's_neighbours_in_the_pure_crystal": [{"to": "4 C", "distance_Å": 1.89, "stretching_constant_eV_per_Å2": 10.1}], "principal_stiffnesses_against_moving_that_atom_alone_eV_per_Å2": {"Zn": [9.5, 11.3, 12.4], "Si in the pure crystal": [24.6, 25.3, 25.3]}}}, "agreement": "At 300 K, 1e20 of these defects per cm³ lower the mean conductivity by 61% in r²SCAN, 65% in HSE06 and 62% in PBEsol. So the methods agree closely on the added resistivity, whose largest value is 1.09 times the smallest. Beside that of the Si that it replaces, the guest's mean stiffness is 62% lower in r²SCAN, 59% lower in HSE06 and 56% lower in PBEsol. In r²SCAN and PBEsol the changes of mass and of the bonds scatter about equally; in HSE06 the change of the bonds alone scatters more than that of mass. The lowest resonance is at 4.8 THz in r²SCAN, 4.5 THz in HSE06 and 4.6 THz in PBEsol.", "structure": {"host": {"cell_in_Å": {"r²SCAN": {"a": 3.076, "c": 10.071}, "HSE06": {"a": 3.069, "c": 10.048}, "PBEsol": {"a": 3.079, "c": 10.08}}, "sites_in_r²SCAN": [["Si", "2a", 0.0, 0.0, 0.0], ["Si", "2b", 0.3333, 0.6667, 0.25], ["C", "2a", 0.0, 0.0, 0.1874], ["C", "2b", 0.3333, 0.6667, 0.4381]], "starting_structure": "a calculated one from the Alexandria database"}, "the_guest's_place_in_r²SCAN_as_fractions_of_the_cell": [0.313, 0.655, 0.246], "nearby_atoms_in_r²SCAN_in_Å_from_the_guest_with_x_along_a_and_y_in_the_plane_of_a_and_b": [["Zn", 0.0, 0.0, 0.0], ["C", 0.07, -1.88, -0.62], ["C", -1.6, 1.01, -0.62], ["C", 1.72, 1.0, -0.64], ["C", 0.04, 0.03, 2.11], ["Si", 0.05, -1.76, -2.47], ["Si", -3.03, 0.04, 0.05], ["Si", -1.48, -2.64, 0.04], ["Si", -1.5, 0.93, -2.47], ["Si", 1.58, -2.66, 0.04], ["Si", 1.58, 0.92, -2.5], ["Si", -1.51, 2.71, 0.04], ["Si", 0.05, -1.77, 2.56], ["Si", -1.51, 0.94, 2.57], ["Si", 3.13, 0.02, 0.05], ["Si", 1.58, 2.72, 0.05], ["Si", 1.6, 0.93, 2.57]]}, "notes": {"on all the methods": ["These values are for this defect alone, spread at random, with no clusters or precipitates. The higher concentrations may be far more than the crystal can dissolve.", "Scattering by the defect's spin, or by its hopping between equivalent distortions, is left out.", "Spin–orbit coupling is left out.", "In r²SCAN, the added resistivity at 1e20 per cm³ changes by 3.1% without the finest mesh of wavevectors, by relaxation times, and by 7.1% if the second neighbours' own force constants come from the strain alone.", "The pure crystal's own force constants and scattering rates were calculated once beforehand, in 392 core-hours, which the runs below leave out."], "on PBEsol": ["Its highest filled level lies only 0.25 eV below the lowest empty one of that spin. The force constants are sensitive to that gap, and phonons may also scatter by exciting the electrons, which is left out."]}, "run_times": ["r²SCAN relaxation in VASP, 5 runs (72 to 256 atoms): 189 to 5,799 s each on 32 vCPUs (AMD EPYC).", "r²SCAN relaxation in VASP (72 atoms): 571 s on 16 vCPUs (AMD EPYC).", "r²SCAN force constants in VASP, 4 runs (72 atoms): 710 to 2,081 s each on 16 vCPUs (AMD EPYC).", "the change in the force constants, and the supercell's stability, 4 runs: 2 s each on 4 vCPUs (AMD EPYC, Intel Xeon).", "r²SCAN force constants in VASP, 5 runs (256 atoms): 2,629 to 7,050 s each on 32 vCPUs (AMD EPYC, Intel Xeon).", "the T-matrix, and the Boltzmann equation in phono3py, 3 runs: 426 to 717 s each on 16 vCPUs (AMD EPYC, Intel Xeon).", "the scattering's phase shifts, for any resonances, 3 runs: 78 to 94 s each on 16 vCPUs (AMD EPYC).", "HSE06 relaxation in VASP (72 atoms): 1,378 s on 16 vCPUs (Intel Xeon).", "HSE06 single point, with the orbitals' phases, in VASP (72 atoms): 282 s on 16 vCPUs (AMD EPYC).", "HSE06 force constants in VASP, 3 runs (72 atoms): 1,311 to 2,273 s each on 16 vCPUs (AMD EPYC, Intel Xeon).", "PBEsol relaxation in VASP (72 atoms): 200 s on 16 vCPUs (Intel Xeon).", "PBEsol force constants in VASP (72 atoms): 811 s on 16 vCPUs (Intel Xeon)."]}